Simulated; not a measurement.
{"formula": "CdTe", "space_group": "P6_3mc", "property": "point defect", "of": {"defect": "In on Cd's site"}, "method": {"name": "r²SCAN+rVV10 supercell at one k-point, searched from several starting structures in PBEsol, corrected for its size, and set against HSE06's band edges", "program": "VASP 6.6.1, with our DFT code for the band edges and the permittivity, and pydefect 0.10.1 for the correction", "known_error": "Twenty donors' levels were 0.15 eV from measured ones on average, but the seven deeper than 0.1 eV were 0.4 off and the worst 1.4; formation energies were 0.5 eV off for Schottky and Frenkel pairs, nearly all in halides, and a like calculation of neutral oxygen vacancies was 0.8 eV off."}, "notes": ["Charges from +1 to −1 were calculated, in a supercell of 48 atoms whose images lie 11.9 Å apart. There, at one mean-value k-point, away from Γ, VASP relaxed ten defect structures with PBEsol, and then, with r²SCAN+rVV10, the best at each charge that the defect held. A relaxation stops, often at its first step in the second functional, once it is predicted to gain under 4 meV more in the first or 8 meV in the second, and that gain is counted. One that runs out of steps may have up to 50 meV left. The size correction (after Kumagai and Oba) uses a static permittivity of 10.0 to 10.4 by axis.", "The remaining notes are on the crystal's structure and ground state.", "The gap in r²SCAN+rVV10 is typically 20 to 30% too narrow, by our tests.", "With spin–orbit coupling a gap in r²SCAN+rVV10 is usually too narrow, so it needn't be nearer the real one than the gap without."], "caution": "Some of these results are doubtful; see the notes after them.", "values": {"host_band_gap_eV": 1.61, "stable_charges": [1, -1], "further_charges_may_be_stable": true, "transition_levels": [{"charges": "+1/-1", "above_valence_band_eV": 1.59, "below_conduction_band_eV": 0.02}], "formation_energy_with_fermi_level_at_valence_band_top_eV": {"+1": -0.76, "-1": 2.42}, "formation_energy_with_fermi_level_in_mid_gap_eV": 0.05, "growth_for_these_energies": {"favours_the_defect": "most", "chemical_potentials_from_elements_at_0_K_eV": {"In": -0.01, "Cd": -0.16}, "in_equilibrium_with": ["solid InTe (structure by analogy)"]}}, "structure": {"cell": {"a": 4.605, "c": 7.55}, "sites": [["Cd", "2b", "1/3", "2/3", 0], ["Te", "2b", "1/3", "2/3", 0.3742]], "relaxed_in": "r²SCAN+rVV10", "starting_structure": "a calculated one from the Materials Project"}, "ground_state": {"method": "r²SCAN+rVV10", "program": "our DFT code", "energy_above_hull_meV_per_atom": 0, "magnetic_order": "none"}, "notes_on_the_results": {"notes": ["Aligned by the mean electrostatic potential, HSE06's valence-band top lies 0.22 eV below r²SCAN+rVV10's, and its conduction-band bottom 0.18 eV above r²SCAN+rVV10's, whose gap is 1.21 eV with the supercell's settings. These values leave out spin–orbit coupling, which narrows the ground state's gap by 0.26 eV. Unless it is said below, a deep level stays put while those edges move, so its depth changes by that edge's shift.", "The level (+1/−1) takes more than one electron at once, but there the charge 0 lies 0.01 eV higher by a hydrogen-like estimate, so near that a negative U isn't shown.", "At a charge of +1, it has 4 Te at 2.83 Å, where Cd had 4 Te at 2.82 Å. At a charge of −1, it has 5 Te at 2.98 to 3.61 Å and 2 Cd at 3.26 to 3.31 Å, where Cd had 4 Te at 2.82 Å (of which 1 Te is now 4.61 Å away), and lies 2.2 Å off the site.", "With the Fermi level less than 0.76 eV above the valence-band top its energy is below zero, so it would form until it had pushed the Fermi level back.", "The level (+1/−1) lies so near the conduction-band bottom that the charge −1 may not be stable. At a charge of −1 it has moved so far that it is really an interstitial beside a vacancy. Only the nearest neighbours are listed, so longer bonds may be left out.", "Another form of this crystal is 3 meV per atom lower, so this one may be unstable to a distortion that this supercell can't hold."]}, "run_times": {"this_property": ["Our DFT code, r²SCAN single point, 2 runs (4 atoms): 6 s (75 k-points) and 7 s (320 k-points) on 4 vCPUs (AMD EPYC).", "Our DFT code, r²SCAN single point with band energies, 3 runs (4 atoms): from 6 s (75 k-points, bands at 3 k-points) to 10 s (75 k-points, bands at 60 k-points) on 4 vCPUs, summing to 22 s.", "Our DFT code, HSE06 single point (4 atoms, 144 k-points): 20 s on 16 vCPUs (AMD EPYC).", "Our DFT code, r²SCAN DFPT Γ-point phonons, permittivity and Born charges with their ground state (4 atoms, 196 k-points, 600-point k-mesh for the density and further k-points of its own for the field's response): 91 s on 4 vCPUs (AMD EPYC).", "pydefect, finite-size charge corrections, 15 runs: 2 to 3 s each on 4 vCPUs, summing to 36 s.", "Its runs, timed or not, include those on the perfect crystal, and any on an element, but not those behind its hull of competing phases."]}}